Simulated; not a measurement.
{"material": "amorphous SiO₂/largely crystalline HfO₂ with an oxide layer of 75% Tl and 25% Sc", "family": "dipole layers between amorphous silica and largely crystalline hafnia", "design": {"dopant": "Sc", "codopant": "Tl", "share": 75}, "added_cations_1e14_per_cm2": {"Sc": 1.81, "Tl": 5.44}, "method": "Learned potentials made this structure. NEP89 quenched the two films, and PET-MAD relaxed them, and then, with every mass set to 25 u, melted the middle of the stack at 5000 K, held it at 3200 K for 4.5 ps, cooled it to 1400 K in 9 ps and then to 100 K, and relaxed it. r²SCAN at 500 eV (PAW, Γ point, dipole correction) then relaxed it for up to 12 steps, towards 0.12 eV/Å. Atoms tagged 0 stayed where the potentials put them, and those tagged 2 moved as one body. The undoped stacks' and crystalline oxides' values were calculated beforehand in the DFT code, with the same PAW files. A threshold shift is the vacuum step of a blank, which is the same stack with a layer of HfO₂, less this stack's.", "check_against_measurements": "This method missed its check: for six elements, differences between mean shifts were 0.32 V off, where 0.25 was allowed and predicting no change gives 0.44. That supports a large change's direction, and not its size. The other quantities are unchecked. Measured with Sc alone, in other stacks: −0.05 V for a whole film of its oxide, with fixed charge taken out (Adachi et al., ECS Transactions 11(4), 157, 2007). No measured shift was compared for Tl.", "limits": "There is no silicon channel, gate metal or fixed charge, and the layer was put at the interface by hand. The potentials have no explicit long-range electrostatics. PET-MAD's energies favour large dipoles more than r²SCAN's do, so it probably exaggerates differences between layers. The slab's free faces can set its gap. The melt's height is fixed by an assumed volume for each oxide, which the added thickness mostly repeats.", "note": "This is one small glass. Its step scatters from glass to glass by 0.6 to 1.2 V, depending on the layer, so only the mean of many is a prediction. A state's shares are as the DFT code divides it among the atoms, and another division would give other shares.", "zero_of_the_shifts": "The blank only adds HfO₂ to HfO₂, which should shift nothing, yet its vacuum step lies 0.26 ± 0.05 V from that of the stack with no layer, for an unknown cause. So the zero of these shifts is unsure by about that much, and those from the blank were mostly more negative than the measured ones.", "threshold_shift_of_all_cells_V": {"mean": -1.043, "standard_error": 0.072, "cells": 125, "mean_from_the_stack_with_no_layer": -0.776}, "r2SCAN": {"vacuum_step_hafnia_less_silica_eV": 0.008, "slab_gap_eV": 2.909, "highest_filled_state_shares": {"Si": 0.0, "O": 0.64, "Hf": 0.07, "Tl": 0.29, "Sc": 0.0}, "lowest_empty_state_shares": {"Si": 0.01, "O": 0.31, "Hf": 0.04, "Tl": 0.62, "Sc": 0.01}, "threshold_shift_V": -1.256, "largest_force_left_eV_per_angstrom": 0.078, "dopants": {"Sc": {"effective_coordination_number": 4.71, "oxygen_bond_angstrom": 2.049, "share_of_its_oxygens_on_Si": 0.3, "share_of_its_oxygens_on_Hf": 0.7}, "Tl": {"effective_coordination_number": 3.73, "oxygen_bond_angstrom": 2.67, "share_of_its_oxygens_on_Si": 0.56, "share_of_its_oxygens_on_Hf": 0.6}}, "Si_O_Si_bridges": 42, "oxygens_on_one_Si": 12, "O_O_bonds": 0}, "structure_from_the_learned_potentials": {"cell_angstrom": [10.5, 10.5, 29.0], "elements": "Si O O O O O O Si O Si O O Si O Si Si O O O O O O O Si O Si Si Si O Si O O Si O Si O O O Si Si O O O O O O Si Si O O O O O O Si Si O O O O O Si Si O O O O Si O Si O Si Hf O O Hf O O Hf Hf Hf O O Hf O O Hf O O O O O O Hf Hf O O Hf O O O O O O O O Hf O O Hf O O Hf Hf O O Hf O O O O O O Hf O Hf O O O Hf O O O Hf Hf Hf Hf O O O O O Hf Hf O Tl Tl O O O Tl Sc Tl Sc Tl Tl O O", "tags": "11101010101011101001100101010110001111101001011000011100110100110100000121111222111222112121221211121112111222122122121122212111121221212121222211111111111111", "positions_angstrom": [[9.118, 1.306, 12.825], [1.467, 5.961, 13.678], [2.521, 2.665, 11.817], [4.388, 4.452, 6.107], [0.486, 4.299, 11.906], [7.135, 4.186, 6.04], [4.014, 0.474, 11.777], [8.097, 5.47, 6.416], [7.726, 1.922, 12.138], [2.338, 1.19, 5.852], [6.501, 1.276, 9.847], [5.652, 2.505, 7.485], [5.375, 6.263, 9.004], [6.672, 6.276, 10.019], [2.187, 5.662, 15.106], [0.326, 8.301, 8.477], [8.754, 7.183, 15.215], [5.387, 7.601, 8.085], [7.51, 8.94, 7.018], [9.284, 5.069, 13.743], [3.822, 6.225, 9.467], [2.685, 3.723, 7.82], [7.8, 0.941, 7.609], [0.968, 2.875, 11.302], [9.202, 10.196, 5.463], [6.771, 2.475, 10.941], [0.176, 9.542, 5.794], [2.615, 7.27, 10.04], [9.549, 5.746, 5.715], [3.842, 1.914, 11.148], [1.297, 6.315, 10.294], [5.148, 8.707, 5.823], [6.307, 1.23, 8.256], [0.181, 9.492, 7.408], [0.106, 5.498, 12.942], [9.281, 1.959, 14.344], [9.844, 8.087, 9.737], [3.292, 7.899, 11.341], [7.855, 5.165, 9.523], [5.132, 10.328, 6.079], [10.391, 1.795, 11.894], [1.743, 5.409, 5.879], [5.978, 4.854, 8.321], [1.893, 8.439, 9.101], [0.517, 6.892, 7.686], [3.526, 1.906, 9.525], [9.822, 1.301, 15.754], [0.481, 6.482, 6.112], [0.49, 7.967, 5.327], [2.345, 2.781, 5.394], [3.814, 0.568, 5.534], [10.186, 6.94, 12.208], [1.961, 2.55, 18.002], [1.058, 2.664, 9.659], [2.765, 4.144, 6.249], [6.256, 7.944, 6.754], [9.18, 5.586, 10.331], [8.766, 4.534, 16.172], [8.501, 5.274, 7.991], [5.234, 2.826, 11.427], [6.557, 0.323, 5.416], [7.849, 10.387, 6.347], [8.383, 5.599, 15.02], [1.812, 4.091, 15.323], [1.267, 0.123, 5.222], [7.48, 3.703, 10.159], [5.297, 0.058, 7.705], [2.272, 2.344, 8.565], [1.971, 1.234, 7.435], [5.749, 4.013, 6.931], [7.004, 6.656, 6.136], [10.246, 6.736, 10.603], [9.923, 2.189, 23.343], [6.539, 4.818, 17.803], [9.065, 10.213, 13.012], [0.096, 5.75, 19.655], [9.749, 7.828, 19.419], [3.525, 3.938, 23.769], [2.083, 7.436, 22.248], [4.674, 5.686, 23.336], [5.811, 2.167, 19.664], [7.558, 9.372, 17.873], [6.957, 7.199, 19.956], [9.921, 5.688, 23.351], [5.923, 5.687, 21.751], [5.965, 0.436, 23.717], [0.789, 2.146, 19.646], [1.87, 3.85, 20.209], [8.774, 7.439, 23.778], [7.233, 3.936, 20.1], [8.777, 0.445, 23.778], [1.846, 0.426, 20.171], [8.774, 3.937, 23.773], [4.672, 9.184, 23.341], [0.643, 9.274, 19.66], [0.673, 9.182, 21.766], [6.74, 5.368, 14.858], [2.596, 2.481, 16.116], [9.928, 3.676, 19.381], [0.716, 3.94, 23.716], [0.948, 1.19, 15.806], [1.054, 9.101, 14.525], [9.332, 2.076, 17.106], [3.201, 9.185, 21.954], [9.009, 5.767, 18.424], [6.325, 7.265, 16.944], [2.16, 9.816, 15.945], [8.452, 2.19, 21.954], [0.717, 0.438, 23.716], [7.338, 7.438, 22.244], [4.504, 1.003, 19.009], [3.525, 7.436, 23.768], [9.924, 9.188, 23.353], [5.387, 5.634, 16.366], [8.452, 9.19, 21.967], [3.197, 5.687, 21.952], [8.237, 0.592, 18.338], [0.68, 2.187, 21.76], [4.585, 3.86, 19.829], [7.251, 0.671, 20.084], [0.671, 5.691, 21.764], [3.204, 2.185, 21.959], [5.966, 3.943, 23.716], [8.36, 3.865, 17.99], [3.526, 0.434, 23.772], [7.885, 7.467, 18.285], [3.474, 0.797, 15.533], [9.213, 10.304, 15.926], [6.994, 2.174, 17.944], [7.339, 0.44, 22.25], [1.852, 7.563, 19.961], [8.45, 5.69, 21.963], [5.965, 7.433, 23.712], [3.108, 4.224, 18.604], [7.336, 3.94, 22.244], [2.554, 7.366, 17.856], [4.672, 2.187, 23.348], [3.607, 8.548, 16.53], [5.926, 2.193, 21.766], [3.817, 5.834, 15.01], [0.715, 7.439, 23.726], [5.926, 9.183, 21.759], [2.087, 3.936, 22.243], [2.088, 0.436, 22.245], [1.53, 5.563, 18.352], [5.51, 9.208, 11.56], [4.647, 9.263, 19.462], [4.111, 3.681, 16.824], [1.663, 6.725, 16.183], [4.123, 6.046, 18.206], [6.256, 2.333, 15.354], [9.595, 8.904, 14.482], [5.857, 9.267, 15.706], [5.901, 5.41, 19.692], [4.431, 5.68, 12.514], [1.703, 9.806, 11.976], [1.414, 9.182, 17.773], [9.987, 0.497, 19.285]]}, "structure_after_r2SCAN": {"cell_angstrom": [10.5, 10.5, 29.0], "elements": "Si O O O O O O Si O Si O O Si O Si Si O O O O O O O Si O Si Si Si O Si O O Si O Si O O O Si Si O O O O O O Si Si O O O O O O Si Si O O O O O Si Si O O O O Si O Si O Si Hf O O Hf O O Hf Hf Hf O O Hf O O Hf O O O O O O Hf Hf O O Hf O O O O O O O O Hf O O Hf O O Hf Hf O O Hf O O O O O O Hf O Hf O O O Hf O O O Hf Hf Hf Hf O O O O O Hf Hf O Tl Tl O O O Tl Sc Tl Sc Tl Tl O O", "tags": "11101010101011101001100101010110001111101001011000011100110100110100000121111222111222112121221211121112111222122122121122212111121221212121222211111111111111", "positions_angstrom": [[9.128, 1.315, 12.806], [1.492, 5.954, 13.617], [2.522, 2.665, 11.795], [4.388, 4.452, 6.107], [0.484, 4.304, 11.863], [7.135, 4.186, 6.04], [4.021, 0.478, 11.752], [8.097, 5.47, 6.416], [7.732, 1.933, 12.125], [2.338, 1.19, 5.852], [6.509, 1.281, 9.84], [5.652, 2.505, 7.485], [5.374, 6.262, 9.007], [6.684, 6.285, 10.003], [2.223, 5.634, 15.035], [0.326, 8.301, 8.477], [8.782, 7.19, 15.166], [5.387, 7.601, 8.085], [7.51, 8.94, 7.018], [9.289, 5.064, 13.708], [3.82, 6.223, 9.449], [2.685, 3.723, 7.82], [7.8, 0.941, 7.609], [0.971, 2.877, 11.287], [9.202, 10.196, 5.463], [6.772, 2.479, 10.936], [0.176, 9.542, 5.794], [2.626, 7.275, 10.035], [9.549, 5.746, 5.715], [3.844, 1.92, 11.134], [1.302, 6.329, 10.282], [5.148, 8.707, 5.823], [6.307, 1.23, 8.256], [0.181, 9.492, 7.408], [0.115, 5.493, 12.92], [9.299, 1.971, 14.314], [9.84, 8.088, 9.728], [3.315, 7.91, 11.318], [7.861, 5.17, 9.526], [5.132, 10.328, 6.079], [10.399, 1.793, 11.871], [1.743, 5.409, 5.879], [5.978, 4.854, 8.321], [1.898, 8.436, 9.082], [0.517, 6.892, 7.686], [3.535, 1.91, 9.509], [9.844, 1.315, 15.724], [0.481, 6.482, 6.112], [0.49, 7.967, 5.327], [2.345, 2.781, 5.394], [3.814, 0.568, 5.534], [10.189, 6.94, 12.195], [1.966, 2.571, 17.964], [1.056, 2.66, 9.642], [2.765, 4.144, 6.249], [6.256, 7.944, 6.754], [9.188, 5.591, 10.32], [8.742, 4.547, 16.13], [8.501, 5.274, 7.991], [5.234, 2.832, 11.408], [6.557, 0.323, 5.416], [7.849, 10.387, 6.347], [8.386, 5.614, 14.978], [1.848, 4.061, 15.232], [1.267, 0.123, 5.222], [7.477, 3.706, 10.145], [5.297, 0.058, 7.705], [2.272, 2.344, 8.565], [1.971, 1.234, 7.435], [5.749, 4.013, 6.931], [7.004, 6.656, 6.136], [10.254, 6.741, 10.596], [9.925, 2.211, 23.298], [6.541, 4.838, 17.761], [9.073, 10.222, 12.974], [0.108, 5.758, 19.619], [9.773, 7.841, 19.384], [3.527, 3.959, 23.725], [2.085, 7.458, 22.203], [4.676, 5.708, 23.291], [5.817, 2.195, 19.621], [7.6, 9.389, 17.847], [6.974, 7.221, 19.919], [9.923, 5.71, 23.306], [5.925, 5.709, 21.706], [5.967, 0.458, 23.672], [0.798, 2.162, 19.607], [1.876, 3.87, 20.162], [8.776, 7.461, 23.733], [7.237, 3.962, 20.046], [8.779, 0.467, 23.733], [1.857, 0.444, 20.121], [8.776, 3.958, 23.728], [4.674, 9.205, 23.296], [0.667, 9.294, 19.609], [0.675, 9.203, 21.721], [6.743, 5.421, 14.794], [2.623, 2.479, 16.093], [9.937, 3.692, 19.347], [0.718, 3.961, 23.671], [0.969, 1.197, 15.767], [1.069, 9.119, 14.468], [9.347, 2.094, 17.067], [3.203, 9.207, 21.909], [9.028, 5.783, 18.379], [6.353, 7.285, 16.906], [2.189, 9.816, 15.891], [8.454, 2.211, 21.909], [0.719, 0.46, 23.671], [7.34, 7.46, 22.199], [4.507, 1.034, 18.955], [3.527, 7.458, 23.724], [9.926, 9.209, 23.308], [5.407, 5.661, 16.337], [8.454, 9.212, 21.922], [3.199, 5.708, 21.908], [8.249, 0.615, 18.306], [0.682, 2.209, 21.716], [4.589, 3.887, 19.786], [7.261, 0.698, 20.041], [0.673, 5.713, 21.719], [3.206, 2.207, 21.914], [5.968, 3.965, 23.671], [8.368, 3.886, 17.958], [3.528, 0.456, 23.727], [7.914, 7.483, 18.264], [3.504, 0.8, 15.508], [9.237, 10.317, 15.882], [6.996, 2.191, 17.898], [7.341, 0.461, 22.205], [1.875, 7.587, 19.908], [8.452, 5.711, 21.918], [5.967, 7.455, 23.667], [3.114, 4.24, 18.563], [7.338, 3.961, 22.199], [2.558, 7.367, 17.8], [4.674, 2.208, 23.304], [3.615, 8.52, 16.45], [5.928, 2.215, 21.721], [3.851, 5.81, 14.93], [0.717, 7.46, 23.681], [5.928, 9.204, 21.714], [2.089, 3.958, 22.198], [2.09, 0.457, 22.2], [1.535, 5.577, 18.314], [5.531, 9.224, 11.567], [4.66, 9.298, 19.44], [4.125, 3.697, 16.784], [1.701, 6.684, 16.125], [4.131, 6.064, 18.15], [6.262, 2.326, 15.331], [9.607, 8.918, 14.449], [5.888, 9.316, 15.73], [5.899, 5.44, 19.653], [4.647, 5.73, 12.551], [1.681, 9.796, 11.954], [1.431, 9.186, 17.708], [10.004, 0.51, 19.235]]}, "run_times": ["melt and quench of 2 cells with the learned potential PET-MAD, 64 runs (158 atoms): 2,250 to 5,019 s each on 4 vCPUs (AMD EPYC, Intel Xeon).", "r²SCAN relaxation, 125 runs (158 atoms): 89 to 966 s each on 16 vCPUs (AMD EPYC, Intel Xeon).", "HSE06 single point, 4 runs (158 atoms): 521 to 695 s each on 16 vCPUs (AMD EPYC, Intel Xeon)."]}